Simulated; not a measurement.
{"formula": "NiPNO5", "space_group": "Pmn2_1", "property": "orbital make-up of the electronic states", "method": {"name": "r²SCAN+U+rVV10 (U = 2.4 eV on Ni), with Löwdin's projections of the states", "program": "our DFT code", "known_error": "In our tests on eleven compounds of Cr to Ni, VASP's U, which acts on other orbitals than our DFT code's, gave the d states 1 to 9 points more of the valence edge, in one made the lowest empty state another band's, and moved the d states' centre up by up to 0.4 eV and the anion's p down by up to 0.6 in the five where those were compared, while another choice of orbitals often changes a share by 10 to 60% of itself."}, "notes": ["Our DFT code projects the states on free atoms' orbitals, made orthogonal by Löwdin's method, and our own script averages over energy, so counts and shares are approximate.", "A shell's centre is the mean energy of the middle 80% of its filled states, over all its element's atoms, and its marks are the means around their 10% and 90% points. Its count includes its share of the bonds, so a formally empty shell has one too.", "What a shell has below the lowest energy that is counted, as in the 2s bands of N, O and F, is left out, so its count can be short.", "Energies are from the valence-band top, and states are counted down to −12 eV. A shell may have gaps between its marks, so its centre is a mean and needn't be a level. Weight in a distant band can pull a mark far out, and the centre too.", "The U lowers the filled states of the shell that it acts on and raises the empty ones, so these figures depend on its size.", "The shares of the highest filled and the lowest empty state are means over any states that are degenerate with them. Those within 0.3 eV can differ, since a flatter band nearby can outweigh that state.", "The rest of the states lies in shells that aren't named, such as most elements' outer s, or in no orbital, as between the atoms. Most metals' empty p shells aren't projected on, so their neighbours' counts and shares take in part of that weight.", "The remaining notes are on the crystal's structure and ground state.", "In our tests on oxides of divalent Mn or Ni, the gap in r²SCAN with a U was mostly too narrow, by up to 1.8 eV.", "r²SCAN+U+rVV10 can choose the wrong magnetic order, or give one to a crystal that really has none."], "values": {"filled_shells": {"Ni 3d": {"electrons_per_atom": 8.1, "centre_eV": -2.8, "lower_mark_eV": -5.4, "upper_mark_eV": -0.8}, "P 3p": {"electrons_per_atom": 1.0, "centre_eV": -5.15, "lower_mark_eV": -6.9, "upper_mark_eV": -2.4}, "N 2p": {"electrons_per_atom": 2.4, "centre_eV": -8.32, "lower_mark_eV": -9.2, "upper_mark_eV": -3.5}, "O 2p": {"electrons_per_atom": 4.7, "centre_eV": -3.72, "lower_mark_eV": -8.6, "upper_mark_eV": -0.8}}, "shares_within_0.3_eV_of_the_valence_band_top_percent": {"O 2p": 73, "Ni 3d": 24, "N 2p": 1, "the rest": 1}, "shares_within_0.3_eV_of_the_conduction_band_bottom_percent": {"N 2p": 57, "O 2p": 42, "the rest": 1}, "shares_of_the_highest_filled_state_percent": {"O 2p": 73, "Ni 3d": 24, "N 2p": 1, "the rest": 2}, "shares_of_the_lowest_empty_state_percent": {"N 2p": 59, "O 2p": 39, "the rest": 1}}, "structure": {"cell": {"a": 6.095, "b": 6.977, "c": 5.201}, "sites": [["Ni", "2a", 0, 0.1544, 0], ["P", "2a", 0, 0.88, 0.4922], ["N", "2a", 0, 0.6972, 0.9879], ["O", "2a", 0, 0.0742, 0.3617], ["O", "2a", 0, 0.5656, 0.8687], ["O", "2a", 0, 0.9197, 0.794], ["O", "4b", 0.2042, 0.758, 0.4404]], "relaxed_in": "r²SCAN+U+rVV10 (U = 2.4 eV on Ni)", "starting_structure": "a calculated one from the Alexandria database"}, "ground_state": {"method": "r²SCAN+U+rVV10", "program": "our DFT code", "energy_above_hull_meV_per_atom": 230, "magnetic_order": "antiferromagnetic"}, "run_times": {"this_property": ["Our DFT code, r²SCAN+U+rVV10 single point with density of states (32 atoms, 45 k-points, 396-point k-mesh for the density of states, spin-polarised): 4.2 min on 16 vCPUs (AMD EPYC)."]}}